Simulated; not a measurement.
{"formula": "Sc2Cr4Ge3C3", "space_group": "C2/c", "property": "plasma frequency and Fermi velocity", "method": {"name": "r²SCAN", "program": "The DFT code and BoltzTraP2 26.3.1", "known_error": "In our tests on 28 metals, its plasma frequencies missed the measured ones by 13% in the median and were mostly too high, most of all in the magnets Fe and FeSn, at 1.7 and 2.6 times the measured."}, "notes": ["BoltzTraP2 interpolated the bands from 4221 irreducible k-points. The sums over the Fermi surface are at 300 K, without spin–orbit coupling. The plasma frequency is Drude's, unscreened. All electrons are taken to have one mean free path λ, which isn't calculated. Correlations that make electrons heavier are left out.", "These are the figures of the magnetic order that is given, and can change much with that order.", "The remaining notes are on the crystal's structure and ground state.", "r²SCAN can give a metal moments that are too large, or that the real one lacks, and can choose the wrong order."], "values": {"plasma_frequency_eV": 2.3, "rms_fermi_velocity_1e5_m_per_s": 2.93, "resistivity_times_mean_free_path_1e-16_ohm_m2": 29.7, "lowest_plasma_frequency_eV": 1.17, "highest_plasma_frequency_eV": 2.79, "resistivity_times_mean_free_path_along_best_axis_1e-16_ohm_m2": 21.5, "resistivity_times_mean_free_path_along_worst_axis_1e-16_ohm_m2": 88.2}, "structure": {"cell": {"a": 9.186, "b": 5.305, "c": 12.998, "beta": 103.63}, "sites": [["Sc", "8f", 0.0441, 0.0796, 0.8934], ["Cr", "8f", 0.1095, 0.4088, 0.0789], ["Cr", "8f", 0.2274, 0.4212, 0.4212], ["Ge", "4e", 0, 0.4923, 0.25], ["Ge", "8f", 0.2124, 0.1272, 0.2507], ["C", "4c", 0.25, 0.25, 0], ["C", "8f", 0.0873, 0.2615, 0.5001]], "relaxed_in": "r²SCAN", "starting_structure": "a calculated one from the Open Quantum Materials Database"}, "ground_state": {"method": "r²SCAN", "program": "dft", "energy_above_hull_meV_per_atom": 0, "magnetic_order": "antiferromagnetic"}, "notes_on_the_results": {"notes": ["The plasma frequency is 2.79 eV at 3° from a, 2.58 along b and 1.17 at 3° from the normal to the ab plane, with a root mean square of 2.30. On their own k-mesh, these sums have 0.30 states per eV and atom at the Fermi level.", "The resistivity times λ is 21.5 × 10⁻¹⁶ Ω m² at 3° from a, 23.1 along b and 88.2 at 3° from the normal to the ab plane, with a harmonic mean of 29.7."]}, "run_times": {"this_property": ["r²SCAN single point with band energies, 18 runs (24 atoms, 288 k-points, spin-polarised): from 1.8 min (bands at 70 k-points) to 12 min (bands at 528 k-points) on 16 vCPUs, summing to 83 min.", "BoltzTraP2, band interpolation and Boltzmann transport, 4 runs (24 atoms, 14 bands): from 4 s (524 irreducible k-points) to 11 s (1,469 irreducible k-points) on 4 vCPUs (Intel Xeon), summing to 25 s.", "BoltzTraP2, band interpolation and Boltzmann transport (24 atoms, 14 bands, 4,221 irreducible k-points): 49 s on 32 vCPUs (Intel Xeon).", "Together these used 23 vCPU-hours."]}}